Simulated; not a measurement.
{"formula": "MgCo5(P2O7)4", "space_group": "P-1", "property": "band gap", "method": {"name": "HSE06, without phonons or spin–orbit coupling", "program": "dft", "known_error": "In our tests on 44 magnetic insulators of 3d metals, HSE06 missed the measured gap, mostly an edge of absorption, by 0.7 eV on average, and was usually too wide."}, "notes": ["Whether the gap is direct is judged in the zone of the magnetic cell, which is twice as large as the crystal's primitive cell and folds its bands.", "HSE06 can hold up moments and open a false gap in a compound that is really a metal, as many with one d electron or a mixed valence are.", "The remaining notes are on the crystal's structure and ground state.", "r²SCAN+U can choose the wrong magnetic order, or give one to a crystal that really has none."], "values": {"band_gap_eV": 1.48, "gap_type": "direct", "least_direct_gap_eV": 1.48, "sizes_of_the_largest_moments_within_atomic_spheres_μB": {"Co": 3.0, "O": 0.2}}, "structure": {"cell": {"a": 7.479, "b": 7.859, "c": 9.741, "alpha": 75.47, "beta": 87.68, "gamma": 88.77}, "sites": [["Mg", "1a", 0, 0, 0], ["Co", "1f", 0.5, 0, 0.5], ["Co", "2i", 0.2274, 0.6758, 0.5688], ["Co", "2i", 0.3004, 0.5897, 0.1187], ["P", "2i", 0.1084, 0.3584, 0.8003], ["P", "2i", 0.1656, 0.3069, 0.5149], ["P", "2i", 0.3339, 0.8943, 0.235], ["P", "2i", 0.4476, 0.7714, 0.8185], ["O", "2i", 0.0106, 0.2727, 0.4236], ["O", "2i", 0.0634, 0.549, 0.1619], ["O", "2i", 0.0653, 0.2864, 0.6648], ["O", "2i", 0.1548, 0.2035, 0.9175], ["O", "2i", 0.1631, 0.9389, 0.1606], ["O", "2i", 0.2321, 0.4963, 0.4639], ["O", "2i", 0.2519, 0.4955, 0.7483], ["O", "2i", 0.2949, 0.7347, 0.93], ["O", "2i", 0.3084, 0.1718, 0.5223], ["O", "2i", 0.3216, 0.8693, 0.3965], ["O", "2i", 0.3809, 0.8081, 0.6665], ["O", "2i", 0.4035, 0.3642, 0.1508], ["O", "2i", 0.4276, 0.7322, 0.2005], ["O", "2i", 0.4755, 0.0459, 0.1723]], "relaxed_in": "r²SCAN+U (U = 2.3 eV on Co)", "starting_structure": "a calculated one from the Materials Project"}, "ground_state": {"method": "r²SCAN+U", "program": "dft", "energy_above_hull_meV_per_atom": 80, "band_gap_eV": 0.49, "magnetic_order": "antiferromagnetic", "kind_of_order_is_decided_in_this_method": false}, "notes_on_the_results": {"notes": ["The remaining notes are on the crystal's structure and ground state.", "The crystal's relaxation began in space group P1 with 42 atoms in the primitive cell, and ended within 0.03 Å of the higher symmetry of space group P-1."]}, "run_times": {"this_property": ["HSE06 single point with band energies (84 atoms, 4 k-points, bands at 1 k-point, spin-polarised): 2.5 min on 32 vCPUs (AMD EPYC)."]}}